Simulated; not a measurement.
{"material": "A free film of rutile (P4₂/mnm) GeO2 with (001) faces, 10 layers of cations thick, in a 2×2 cell, at its crystal's own lattice, with 4 × (HF taken up) on each face of the cell", "series": ["A free film of a compound in the phase rutile (P4₂/mnm) with (001) faces, 10 layers of cations thick, in a 2×2 cell, at its crystal's own lattice, with 4 × (HF taken up) on each face of the cell. What changes is the compound.", "A free film of rutile (P4₂/mnm) GeO2 with (001) faces, 10 layers of cations thick, in a 2×2 cell, at its crystal's own lattice, with both faces ended alike. What changes is the ending."], "method": "Plane-wave PAW DFT in VASP 6.6.1, with static nuclei and a 600 eV cutoff, on a neutral periodic film of Ge40O80F8H8 with 14 Å of vacuum and a dipole correction. It was cut from the crystal's r²SCAN+rVV10 structure (indexed on a cell of 4.404, 4.404 and 2.875 Å at 90.0°, 90.0° and 90.0°), with a face of 8.808 × 8.808 Å at 90.0°. Energies are on a 1×2 k-mesh that is shifted off Γ. Levels are on a 2×2 one with Γ, which can miss a band's edge, and so are HSE06's energies, as differences from r²SCAN+rVV10's. One-shot HSE06 is HSE06's energy and levels on r²SCAN+rVV10's orbitals, without self-consistency. There is no vibrational energy, substrate or electrode. The learned potential PET-MAD, with an electrostatic term of ours, relaxed 709 arrangements of a face on 1 cut of the crystal, with the inside held, and then 48 whole films. It also relaxed 3 starts made from the forms that like films take at another thickness or strain, in a smaller cell or in a like compound. With steps from PET-MAD, r²SCAN+rVV10 relaxed 7 structures, and this is the lowest that keeps the phase. The others ended +0.00, +0.01, +0.01, +0.11, +0.12 and +0.22 eV from it. No larger cell was searched, and no other phase unless this film or a like one fell into it. Its cations were cut only as they can be in the face's smallest cell. Every atom was free, with no symmetry. The other functionals' values are single points on that structure and on its crystal's. By our own marks, a film keeps its phase if at most a twentieth of its middle layers' bonds break, as few are new, and as vectors they lie within 0.35 Å of the crystal's on average. A bond that moves by over 1.2 Å counts as broken.", "known_errors": ["We have no measured energy for this sort of ending.", "The crystals' ionisation energies in HSE06, one-shot or self-consistent, against 9 from photoemission on oxides and GaN: 7% off on average (our mark is 10%), and 3 are too large in size; the changes between them are 71% off (mark 50%), and 24 of 27 go the right way. This missed our marks.", "A search with twice the effort, from another seed, found a lower form, by over 0.02 J/m², in 3 of 34 films with an ending or moved ions that keep their phase. The largest gain was 0.09 J/m², or 8% of their mean surface energy.", "The records give the forms so found, but a film with no such start may have missed as much.", "With hydrogen on the faces, the levels depend on which of several nearly tied arrangements is lowest. In 33 of our first 94 watered films with several forms, those within 0.1 eV of each other differed by over 0.5 eV in the vacuum's step, and by up to 1.9 eV, or 30% of an ionisation energy.", "In PBEsol, Quantum ESPRESSO's energies for each area differ from VASP's by 1.1% on average, in 82 of our bare films.", "On average over the 15 of our bare GeO2 films that had both, one-shot HSE06 differs from self-consistent HSE06 by 0.5% in the energy for each area, +0.01 eV (+0.1%) in the ionisation energy and -0.02 eV (-0.6%) in the gap."], "thickness_at_the_crystal's_density_nm": 1.44, "r²SCAN+rVV10_phase": "Of the 144 bonds that its middle has as cut, it has broken 0, and it has made 0 new. As vectors they lie 0.03 Å from the crystal's. The coordination there is 6.0. So it keeps its phase.", "energies": {"about": "The film's energy over that of its crystal and the gases, for the area of its two faces, so it's their mean. The cell takes up 8 HF, as free molecules at 0 K.", "surface_energy_J_per_m2": {"r²SCAN+rVV10": 0.569, "r²SCAN": 0.394, "PBEsol": 0.377, "LDA": 0.399, "one-shot HSE06": 0.369, "spread_as_percent_of_the_main_value": 35}, "the_compound's_usual_phase": "rutile (P4₂/mnm)", "the_film's_energy_over_that_phase's_crystal_and_the_gases_meV_per_cation": {"r²SCAN+rVV10": 137.8, "r²SCAN": 95.3, "PBEsol": 91.2, "LDA": 96.7, "one-shot HSE06": 89.3}, "coverage": "5.16 × (HF taken up) per nm²", "energy_of_the_change_from_the_bare_film_eV": {"for": "each (HF taken up)", "r²SCAN+rVV10": -2.413, "r²SCAN": -2.311, "PBEsol": -2.153, "LDA": -2.546, "one-shot HSE06": -2.194, "methods_agree_on_the_sign": "yes"}}, "r²SCAN+rVV10_stress": {"about": "The film's stress beyond its crystal's, as the mean of its two faces. It's positive where a face would shrink, and x is along the cell's first axis.", "surface_stress_N_per_m": {"xx": -0.64, "yy": -0.64, "xy": 0.0}}, "levels_eV": {"the_top's_vacuum_over_the_bottom's": {"r²SCAN+rVV10": 0.0, "r²SCAN": 0.0, "PBEsol": 0.0, "LDA": 0.0}, "about_the_edges": "Against the vacuum beside each face. The film's own edges are its last filled and first empty levels, wherever in the film they lie. The crystal's edges are those of the bulk, placed by the mean potential at the middle layers' cations, so they leave out surface states and confinement.", "the_film's_own_edges": {"r²SCAN+rVV10": {"top": {"ionisation_energy": 7.79, "electron_affinity": 5.01}, "bottom": {"ionisation_energy": 7.79, "electron_affinity": 5.01}, "gap": 2.78}, "one-shot HSE06": {"top": {"ionisation_energy": 8.69, "electron_affinity": 4.69}, "bottom": {"ionisation_energy": 8.69, "electron_affinity": 4.69}, "gap": 3.99}}, "the_crystal's_edges": {"r²SCAN+rVV10": {"top": {"ionisation_energy": 7.69, "electron_affinity": 5.23}, "bottom": {"ionisation_energy": 7.69, "electron_affinity": 5.23}, "gap": 2.46}, "one-shot HSE06": {"top": {"ionisation_energy": 8.59, "electron_affinity": 4.91}, "bottom": {"ionisation_energy": 8.59, "electron_affinity": 4.91}, "gap": 3.68}}, "change_in_the_crystal's_ionisation_energy_from_the_bare_film_as_the_faces'_mean": {"r²SCAN+rVV10": 0.57, "one-shot HSE06": 0.58, "methods_agree_on_the_sign": "yes"}}, "r²SCAN+rVV10_structure": {"about": "Coordinations are Hoppe's effective ones, with their weighted bond lengths. An anion's charge is Bader's, with its hydrogens'. A face's anions are those down to 1.2 Å under its outer layer of cations.", "space_group_within_0.05_A": "P1", "its_cut_leaves_two_like_faces": true, "the_crystal": {"coordination": 6.0, "bond_A": 1.887, "bader_charge_e": 2.59, "anions": ["16 O on 3 cations at 1.89 Å, -1.30 e"]}, "layers_of_cations_from_the_top": {"coordination": [4.5, 5.9, 6.0, 6.0, 6.0, 6.0, 6.0, 6.0, 5.9, 4.5], "bond_A": [1.803, 1.877, 1.888, 1.888, 1.887, 1.887, 1.888, 1.888, 1.877, 1.803], "bader_charge_e": [2.54, 2.61, 2.59, 2.59, 2.59, 2.59, 2.59, 2.59, 2.61, 2.54]}, "spacings_between_them_A": [1.294, 1.51, 1.398, 1.463, 1.416, 1.463, 1.399, 1.51, 1.294], "their_changes_from_the_crystal's_percent": [-9.9, 5.1, -2.7, 1.8, -1.5, 1.8, -2.7, 5.1, -10.0], "each_face's_anions_and_any_foreign_ones_inside": {"top": ["2 F on 1 cation at 1.72 Å, -0.69 e", "2 F on 2 cations at 1.98 Å, -0.76 e", "4 O on 2 cations at 1.78 Å, -1.26 e", "2 OH on 1 cation at 1.75 Å, -0.55 e", "2 OH on 2 cations at 1.94 Å, -0.61 e"], "bottom": ["2 F on 1 cation at 1.72 Å, -0.69 e", "2 F on 2 cations at 1.98 Å, -0.76 e", "4 O on 2 cations at 1.78 Å, -1.26 e", "2 OH on 1 cation at 1.75 Å, -0.55 e", "2 OH on 2 cations at 1.94 Å, -0.61 e"]}, "cell_A": [[8.808, 0.0, 0.0], [0.0, 8.808, 0.0], [0.0, 0.0, 30.9]], "fractional_positions": {"H": "0.2480 0.1203 0.7730; 0.3545 0.6915 0.7660; 0.0615 0.4095 0.7358; 0.9429 0.1011 0.7353; 0.3517 0.8071 0.2647; 0.6595 0.6891 0.2642; 0.9416 0.3959 0.2340; 0.3699 0.5030 0.2270", "O": "0.2705 0.7598 0.7612; 0.1924 0.2042 0.7605; 0.5948 0.4014 0.7103; 0.0874 0.9117 0.7102; 0.9107 0.5930 0.7102; 0.4072 0.0955 0.7099; 0.8823 0.1011 0.7090; 0.1156 0.4007 0.7085; 0.1555 0.6555 0.6632; 0.3466 0.3454 0.6628; 0.3507 0.8501 0.6627; 0.6508 0.6492 0.6626; 0.8456 0.8472 0.6626; 0.6553 0.1537 0.6624; 0.1475 0.1520 0.6617; 0.8534 0.3499 0.6615; 0.4052 0.5944 0.6172; 0.5959 0.9049 0.6170; 0.0989 0.4072 0.6170; 0.9026 0.0945 0.6168; 0.0980 0.9008 0.6163; 0.9033 0.6004 0.6163; 0.4018 0.0995 0.6159; 0.5993 0.4003 0.6159; 0.1550 0.6524 0.5696; 0.3491 0.8465 0.5696; 0.1516 0.1542 0.5696; 0.8494 0.3464 0.5695; 0.6520 0.6533 0.5695; 0.8461 0.8481 0.5695; 0.3467 0.3481 0.5694; 0.6543 0.1520 0.5693; 0.0974 0.4036 0.5234; 0.5978 0.4028 0.5234; 0.9037 0.0966 0.5234; 0.4028 0.0972 0.5234; 0.9031 0.5977 0.5234; 0.0981 0.9025 0.5234; 0.4037 0.5972 0.5233; 0.5972 0.9028 0.5233; 0.1532 0.1533 0.4766; 0.8475 0.3469 0.4766; 0.1529 0.6524 0.4766; 0.3476 0.3476 0.4765; 0.3470 0.8467 0.4765; 0.6532 0.1525 0.4765; 0.6541 0.6530 0.4765; 0.8481 0.8474 0.4765; 0.4022 0.0961 0.4306; 0.5983 0.4037 0.4305; 0.0985 0.9043 0.4304; 0.9037 0.0985 0.4304; 0.5967 0.9010 0.4304; 0.4045 0.5989 0.4303; 0.0968 0.4014 0.4303; 0.9027 0.5955 0.4303; 0.6505 0.1512 0.3840; 0.3498 0.3486 0.3840; 0.1511 0.6524 0.3836; 0.8507 0.8471 0.3836; 0.3447 0.8478 0.3832; 0.1552 0.1545 0.3829; 0.6574 0.6515 0.3829; 0.8446 0.3453 0.3827; 0.6001 0.8969 0.3384; 0.4022 0.6030 0.3383; 0.4039 0.0951 0.3375; 0.8994 0.0997 0.3373; 0.0973 0.9048 0.3373; 0.1003 0.3996 0.3372; 0.5956 0.4039 0.3371; 0.9058 0.5948 0.3368; 0.6510 0.6348 0.2914; 0.3513 0.8680 0.2909; 0.3457 0.3432 0.2900; 0.1618 0.6629 0.2897; 0.8433 0.8396 0.2897; 0.6515 0.1556 0.2896; 0.4539 0.5585 0.2394; 0.0098 0.4800 0.2388", "F": "0.7324 0.7508 0.7596; 0.8100 0.3034 0.7587; 0.4006 0.5998 0.7054; 0.6045 0.8957 0.7052; 0.1460 0.1457 0.2947; 0.8499 0.3498 0.2945; 0.5541 0.9398 0.2413; 0.9989 0.0199 0.2404", "Ge": "0.2565 0.2298 0.7069; 0.2325 0.7770 0.7063; 0.7455 0.2708 0.7063; 0.7664 0.7288 0.7055; 0.0026 0.5052 0.6645; 0.5043 0.4891 0.6645; 0.4979 0.0091 0.6643; 0.9986 0.9978 0.6641; 0.2544 0.7484 0.6157; 0.2484 0.2521 0.6155; 0.7471 0.7514 0.6153; 0.7526 0.2485 0.6153; 0.0001 0.5017 0.5703; 0.0014 0.9986 0.5702; 0.5002 0.4997 0.5702; 0.5003 0.0006 0.5702; 0.2508 0.7497 0.5229; 0.2500 0.2505 0.5229; 0.7508 0.2497 0.5228; 0.7503 0.7504 0.5228; 0.0008 0.0003 0.4771; 0.5000 0.9996 0.4771; 0.0001 0.4998 0.4770; 0.5008 0.5004 0.4770; 0.2509 0.2501 0.4298; 0.2489 0.7490 0.4297; 0.7499 0.2503 0.4297; 0.7520 0.7503 0.4296; 0.4987 0.9978 0.3846; 0.0018 0.0034 0.3845; 0.5023 0.5020 0.3844; 0.9987 0.4960 0.3842; 0.2479 0.7519 0.3358; 0.2594 0.2525 0.3356; 0.7392 0.2461 0.3354; 0.7554 0.7479 0.3354; 0.9787 0.9842 0.2944; 0.5210 0.0048 0.2937; 0.0271 0.5178 0.2937; 0.4799 0.4939 0.2931"}}, "run_times": ["a crystal's r²SCAN+rVV10 relaxation in VASP, with steps from PET-MAD (6 atoms): 347 s on 16 vCPUs (AMD EPYC).", "a search of the faces with the learned potential PET-MAD, 5 runs (30 to 136 atoms): 84 to 1,129 s each on 16 vCPUs (AMD EPYC).", "a film's r²SCAN+rVV10 relaxation in VASP, with steps from PET-MAD (30 atoms): 591 s on 16 vCPUs (AMD EPYC).", "a film's r²SCAN+rVV10 relaxation in VASP, with steps from PET-MAD, 16 runs (136 atoms): 1,296 to 7,453 s each on 32 vCPUs (AMD EPYC, Intel Xeon).", "relaxations with the learned potential PET-MAD, 2 runs (136 atoms): 58 to 84 s each on 8 vCPUs (AMD EPYC, Intel Xeon).", "a film's single points in VASP, in r²SCAN+rVV10, r²SCAN, PBEsol and the LDA, with Bader's charges by critic2 (136 atoms): 8,552 s on 32 vCPUs (AMD EPYC).", "a film's one-shot HSE06 single point in VASP, after one in r²SCAN+rVV10 (136 atoms): 5,180 s on 32 vCPUs (AMD EPYC).", "a crystal's single points in VASP, in r²SCAN+rVV10, r²SCAN, PBEsol and the LDA, with Bader's charges by critic2, 2 runs (6 to 24 atoms): 267 to 472 s each on 16 vCPUs (AMD EPYC).", "a crystal's one-shot HSE06 single point in VASP, after one in r²SCAN+rVV10, 2 runs (6 to 24 atoms): 287 to 834 s each on 16 vCPUs (AMD EPYC, Intel Xeon).", "a film's single points in VASP, in r²SCAN+rVV10, r²SCAN, PBEsol and the LDA, with Bader's charges by critic2 (30 atoms): 668 s on 16 vCPUs (Intel Xeon).", "a film's one-shot HSE06 single point in VASP, after one in r²SCAN+rVV10 (30 atoms): 687 s on 16 vCPUs (Intel Xeon).", "a crystal's single points in VASP, in r²SCAN+rVV10, r²SCAN, PBEsol and the LDA, with Bader's charges by critic2 (6 atoms): 159 s on 8 vCPUs (AMD EPYC).", "a crystal's one-shot HSE06 single point in VASP, after one in r²SCAN+rVV10 (6 atoms): 295 s on 8 vCPUs (AMD EPYC).", "a molecule's r²SCAN+rVV10 relaxation in VASP, and its single points in the other functionals (2 atoms): 496 s on 16 vCPUs (AMD EPYC)."]}